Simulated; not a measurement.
{"formula": "Rb4BeH6", "space_group": "Cm", "property": "effective masses", "method": {"name": "r²SCAN without spin–orbit coupling or phonons, as the bare bands' conductivity masses, averaged over each edge's carriers at 300 K", "program": "The DFT code and BoltzTraP2 26.3.1", "known_error": "We have no test on bands as narrow as its holes', whose masses depend strongly on the functional, and whose real carriers often hop as small polarons, while in our tests the electrons' masses of 12 semiconductors were 8% off HSE06's."}, "notes": ["A carrier's mass is the harmonic mean over directions.", "The distance to the next band is the least at one k-point, among the states within 0.1 eV of the edge.", "Coordinates of k are in the reciprocal axes of the conventional cell.", "The remaining notes are on the crystal's structure and ground state.", "The gap in r²SCAN is typically 20 to 30% too narrow, by our tests."], "values": {"electron_mass_mₑ": 1.4, "electron_masses_by_direction_mₑ": {"along b": 1.0, "at 8° from the normal to the ab plane": 1.5, "at 8° from a": 2.4}, "electron_density_of_states_mass_mₑ": 3.6, "effective_density_of_conduction_states_at_300_K_per_cm3": 1.7e+20, "conduction_bottom_at": "near k = (0.67, 0.39, −0.4)", "distance_to_the_next_conduction_band_eV": 0.59, "hole_mass_mₑ": 3.7, "hole_masses_by_direction_mₑ": {"at 8° from c": 2.4, "along b": 3.8, "at 8° from the normal to the bc plane": 7.6}, "hole_density_of_states_mass_mₑ": 5.7, "effective_density_of_valence_states_at_300_K_per_cm3": 3.4e+20, "valence_top_at": "near k = (0, 0.37, 0)", "distance_to_the_next_valence_band_eV": 0.27}, "structure": {"cell": {"a": 11.538, "b": 5.712, "c": 8.224, "beta": 118.99}, "sites": [["Rb", "2a", 0, 0, 0], ["Rb", "2a", 0.2129, 0, 0.7249], ["Rb", "2a", 0.4358, 0, 0.4993], ["Rb", "2a", 0.7425, 0, 0.1546], ["Be", "2a", 0.7426, 0, 0.5306], ["H", "2a", 0.2698, 0, 0.1002], ["H", "2a", 0.4916, 0, 0.8755], ["H", "2a", 0.7355, 0, 0.7041], ["H", "2a", 0.882, 0, 0.5674], ["H", "4b", 0.1759, 0.2919, 0.4214]], "relaxed_in": "r²SCAN", "starting_structure": "a calculated one from the Alexandria database"}, "ground_state": {"method": "r²SCAN", "program": "dft", "energy_above_hull_meV_per_atom": 60, "magnetic_order": "none"}, "notes_on_the_results": {"notes": ["The remaining notes are on the crystal's structure and ground state.", "The crystal's relaxation began in space group Cc with 22 atoms in the primitive cell, and ended within 0.03 Å of the higher symmetry of space group Cm."]}, "run_times": {"this_property": ["r²SCAN single point with band energies, 2 runs (11 atoms, 45 k-points): 12 s (bands at 1 k-point) and 18 s (bands at 69 k-points) on 4 vCPUs (Intel Xeon).", "r²SCAN single point with band energies, 4 runs (11 atoms, 45 k-points): from 9 s (bands at 247 k-points) to 23 s (bands at 320 k-points) on 16 vCPUs (Intel Xeon), summing to 67 s.", "BoltzTraP2, band interpolation and Boltzmann transport (11 atoms, 3 bands, 559 irreducible k-points): 5 s on 4 vCPUs (AMD EPYC).", "Together these used 20 vCPU-minutes."]}}